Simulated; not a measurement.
{"formula": "Zr2WO4(PO4)2", "space_group": "Pbcn", "property": "point defect", "of": {"defect": "W on Zr's site"}, "method": {"name": "r²SCAN supercell at one k-point, searched from several starting structures in PBEsol, relaxed in VASP, given its energies by single points in our DFT code, corrected for its size, and set against HSE06's band edges", "program": "VASP 6.6.1 for the supercells' structures, with our DFT code for their energies, our DFT code for the band edges and the permittivity, and pydefect 0.10.1 for the correction", "known_error": "This sort of defect wasn't checked systematically, but donors' levels deeper than 0.1 eV were 0.4 eV from measured ones on average, and anion vacancies' 0.6 eV; formation energies were 0.5 eV off for Schottky and Frenkel pairs, nearly all in halides, and a like calculation of neutral oxygen vacancies was 0.8 eV off. All those tests but the oxygen vacancies' had VASP's energies for the supercells, and not our DFT code's. The cells weren't relaxed again in our DFT code, which would usually change the energies only slightly. A capture's relaxation and emission peak are more sensitive to that."}, "notes": ["Charges from +2 to −4 were calculated, in a supercell of 68 atoms whose images lie 9.2 Å apart. There, at one mean-value k-point, away from Γ, VASP relaxed 30 defect structures with PBEsol, and then, with r²SCAN, the best at each charge that the defect held. A relaxation stops, often at its first step in the second functional, once it is predicted to gain under 4 meV more in the first or 8 meV in the second, and that gain is counted. One that runs out of steps may have up to 50 meV left. The size correction (after Kumagai and Oba) uses a static permittivity of 8.0 to 9.4 by axis.", "Where W has a partly filled d or f shell, its levels are less sure, since r²SCAN misplaces such a shell.", "The remaining notes are on the crystal's structure and ground state.", "In a wide-gap oxide of Ti, V, Nb, Ta, Mo or W, the gap in r²SCAN is typically 0 to 15% below the measured edge of absorption, by our tests."], "caution": "Some of these results are doubtful; see the notes after them.", "values": {"host_band_gap_eV": 5.28, "stable_charges": [2, 1, 0, -1], "transition_levels": [{"charges": "+2/+1", "above_valence_band_eV": 2.78, "below_conduction_band_eV": 2.5}, {"charges": "+1/0", "above_valence_band_eV": 3.68, "below_conduction_band_eV": 1.59}, {"charges": "0/-1", "above_valence_band_eV": 4.49, "below_conduction_band_eV": 0.79}], "formation_energy_with_fermi_level_at_valence_band_top_eV": {"+2": -4.58, "+1": -1.8, "0": 1.88, "-1": 6.37, "-2": 11.72}, "formation_energy_with_fermi_level_in_mid_gap_eV": 0.7, "growth_for_these_energies": {"favours_the_defect": "most", "chemical_potentials_from_elements_at_0_K_eV": {"W": -2.39, "Zr": -6.93}, "in_equilibrium_with": ["solid WO₃ from the Materials Project", "solid Zr₂O(PO₄)₂ from the Materials Project", "solid W₉O₂₆ (structure by analogy)", "solid W₇O₁₇(PO₄)₂ from the Materials Project"]}, "opposite_growth": {"chemical_potentials_from_elements_at_0_K_eV": {"W": -5.95, "Zr": -9.03}, "in_equilibrium_with": ["O₂ gas at 1000 K and 1 bar", "solid WO₃ from the Materials Project", "solid ZrO₂ from the Materials Project"], "adds_to_formation_energy_eV": 1.46}, "unpaired_electrons": {"+2": 0, "+1": 1, "0": 2, "-1": 3}, "capture_of_a_carrier": {"charge_before": 1, "captures": "hole", "zero_phonon_line_eV": 2.78, "relaxation_energy_eV": 0.94, "mean_phonon_energy_meV": 108, "huang_rhys_factor": 8.7, "classical_barrier_to_nonradiative_capture_eV": 0.9, "emission_peak_if_radiative_eV": 1.84, "emission_width_at_300_K_eV": 0.76}}, "structure": {"cell": {"a": 12.385, "b": 9.23, "c": 9.407}, "sites": [["Zr", "8d", 0.1307, 0.226, 0.0479], ["W", "4c", 0, 0.5384, 0.25], ["P", "8d", 0.1433, 0.1169, 0.3947], ["O", "8d", 0.0279, 0.1698, 0.4168], ["O", "8d", 0.0701, 0.3503, 0.8727], ["O", "8d", 0.0939, 0.4263, 0.1602], ["O", "8d", 0.1517, 0.0449, 0.9289], ["O", "8d", 0.1764, 0.1412, 0.239], ["O", "8d", 0.2192, 0.2008, 0.4935]], "relaxed_in": "r²SCAN", "starting_structure": "a calculated one from the Materials Project"}, "ground_state": {"method": "r²SCAN", "program": "our DFT code", "energy_above_hull_meV_per_atom": 5, "magnetic_order": "none"}, "notes_on_the_results": {"notes": ["Aligned by the mean electrostatic potential, HSE06's valence-band top lies 0.78 eV below r²SCAN's, and its conduction-band bottom 0.36 eV above r²SCAN's, whose gap is 4.14 eV with the supercell's settings. These values leave out spin–orbit coupling, which narrows the ground state's gap by 0.02 eV. Unless it is said below, a deep level stays put while those edges move, so its depth changes by that edge's shift.", "The formation energies and levels are from single points in our DFT code with r²SCAN, at the same k-point, on the structures that VASP relaxed: the perfect cell's and the defect's at charges of +2, +1, 0, −1, −2 and −4. The elements' energies are our DFT code's too, as the chemical potentials are. The structures, the spins, the orbitals that decide which states count and the relaxation that follows a capture are VASP's. So are r²SCAN's own gap and band edges above, and the energy by which the perfect crystal traps a carrier, which therefore compares only roughly with the energies here.", "At a charge of +2, it has 6 O at 1.87 to 1.97 Å, where Zr had 6 O at 2.03 to 2.18 Å. At a charge of +1, with one unpaired electron and 75% of the atoms' spin on one W, it has 6 O at 1.89 to 2.01 Å, where Zr had 6 O at 2.03 to 2.18 Å. At a charge of 0, with two unpaired electrons and 78% of the atoms' spin on one W, it has 6 O at 1.97 to 2.06 Å, where Zr had 6 O at 2.03 to 2.18 Å. At a charge of −1, with three unpaired electrons and 69% of the atoms' spin on one W, it has 6 O at 2.00 to 2.07 Å, where Zr had 6 O at 2.03 to 2.18 Å.", "These energies put the crystal 5 meV per atom above its competing phases of other formulas, which is within the functional's error, so it is taken as level with them, which narrows the chemical potentials' range or fixes them.", "At a charge of +1 the defect can capture a hole from the valence-band top, which frees 2.78 eV. The atoms then move, by 1.5 amu^½ Å in mass-weighted distance, and give 0.94 eV to phonons, so the emission peaks at 1.84 eV. Of that relaxation, 0.42 eV is the correction for the cell's size, mostly for the ions' polarisation beyond it. The motion and its forces are only those within the cell. By the forces that set off that motion, the phonons' mean energy is 108 meV, and so the Huang–Rhys factor is 8.7. That makes the band 0.75 eV wide at half its height in the cold, and 0.76 eV at 300 K. The two states' parabolas cross 0.90 eV up, which is the classical barrier to capture without light. Any error in HSE06's gap passes into these energies. Stiff modes rule the phonons' mean energy, so the Huang–Rhys factor is a lower bound. This isn't the light of a transition within W's own d or f shells, which wasn't calculated. The hole is taken from its band's edge, though by this method it first traps itself in this crystal, by 0.88 eV, which would lower the zero-phonon line by as much. In our tests in GaN, this method's emission peaks were 0.15 to 0.9 eV too low.", "O₂ is taken as no richer than at 1000 K and 1 bar, and all else is at 0 K. With the Fermi level less than 2.29 eV above the valence-band top its energy is below zero, so it would form until it had pushed the Fermi level back.", "At a charge of −2, where it isn't stable, the last carriers may be the band's own, which only so small a cell holds near the defect. By this method, the last electron at a charge of −1 is bound hardly more deeply, if at all, than one that traps itself in the perfect crystal, which gains 0.84 eV with its self-interaction avoided. So it may belong or pass to the host, and that charge may not be stable. Each charge's spin was chosen at a k-point that splits degenerate levels, and in PBEsol unless another came close there, so a higher one may be the true one. Only the nearest neighbours are listed, so longer bonds may be left out. In such a compound of W, HSE06's gap may be too wide as well as too narrow, and the levels' depths err with it. The edges' error also passes into the formation energies of charged states, and of those with a shallow or localised carrier.", "At one or more charges, the potentials at the distant atoms, on which the correction for the supercell's size is aligned, disagree among themselves. So that correction is unusually uncertain there, and the values that it's likeliest to spoil aren't given."]}, "run_times": {"this_property": ["Our DFT code, HSE06 single point with band energies (68 atoms, 4 k-points, bands at 3 k-points): 6.5 min on 32 vCPUs (AMD EPYC).", "Our DFT code, r²SCAN single point with band energies (68 atoms, 24 k-points, bands at 4 k-points): 24 s on 16 vCPUs (AMD EPYC).", "Our DFT code, r²SCAN DFPT Γ-point phonons, permittivity and Born charges with their ground state (68 atoms, 8 k-points, further k-points of its own for the field's response): 4.9 min on 16 vCPUs (AMD EPYC).", "pydefect, finite-size charge corrections, 33 runs: 2 to 3 s each on 4 vCPUs (AMD EPYC), summing to 80 s.", "Our DFT code, r²SCAN single point, 7 runs (68 atoms, 1 k-point): from 40 s to 3.0 min (both of those: spin-polarised, charged cell) on 4 vCPUs (Intel Xeon), summing to 8.8 min.", "Its runs, timed or not, include those on the perfect crystal, and any on an element, but not those behind its hull of competing phases."]}}